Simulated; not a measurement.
{"property": "hyperfine couplings of a paramagnetic defect, as ESR and ENDOR would see them", "host": "SiGe, ordered as zinc blende (the real alloy is random)", "formula": "SiGe", "defect": "Zn on a site of Si", "symbol": "Zn_Si", "charge": 0, "spin_S": "1", "method": "Every coupling is calculated by DFT, and not measured, in the plane-wave PAW program VASP 6.6.1 (a patched build), with the tensors as in Szász, Hornos, Marsman and Gali (Phys. Rev. B 88, 075202). Each is under its method's name: the screened hybrid HSE06; DD-PBE0, an unscreened hybrid with a share of 1/ε∞ = 0.081 of exact exchange (with ε∞ from HSE06 in our DFT code); the meta-GGA r²SCAN; or the GGA PBEsol. With less exact exchange a trapped carrier tends to spread further. The cell has 216 sites, on r²SCAN's lattice from our DFT code, with the Γ point alone, a cutoff of 400 eV and the PAW files Ge_GW, Si_GW and Zn_GW. The starting structure and the spin came from an earlier search over sites, shapes and spins, in r²SCAN and HSE06 in our DFT code. HSE06 relaxed it at that spin, aiming at forces under 0.05 eV/Å. Each method was then made self-consistent at that one structure and spin, from HSE06's orbitals. To show the one k-point's error, which is probably smaller in the hybrids, PBEsol was also run on a 2×2×2 Monkhorst–Pack mesh. It leaves out the frozen core's polarisation at Ge, Si and Zn. No quadrupole coupling is given for Ge, as the field gradient there depends too much on the PAW file or on spin–orbit coupling. No zero-field splitting is given, since this method can't give one for spins on heavier atoms or on separate anions. The calculation is scalar-relativistic, with no spin–orbit coupling, and so has no g shift and no orbital term. It has no vibrations either. Nuclear spins, moments and abundances are from EasySpin's table, after Stone (IAEA INDC(NDS)-0658 and 0650). For Zn the quadrupole moment is from Stone's later table (INDC(NDS)-0833).", "lab_check": "For nuclei other than transition-metal guests' own, the method passed its check against 73 measured couplings of 45 centres: HSE06's median error in a coupling's size was 7%, with 65 within 30%. DD-PBE0's was 7%, r²SCAN's 10% and PBEsol's 19%. HSE06's median error in 16 measured quadrupole couplings' sizes was 8%, and 58 of 71 centres had the point group of their source's model. Signs weren't checked, and many of the measured values were read from abstracts or from others' tables. Another 8 measured centres have no finished calculation.", "known_error": "In tests in HSE06 on a few centres, the largest coupling of the atom with the most spin changed by up to 7% in a cell twice as large (5 centres, in SiC, AlN, Si₃N₄ and HfO₂), by up to 3% with a higher cutoff and finer grids (9 centres), and by under 1% when relaxed further (10). In the first two of those tests, weaker couplings changed by up to 11% and 6%. All of those were at the Γ point. For five more centres in smaller cells of InGaZnO₄, In₂O₃ and ZnO, three of them at a mean-value point, the higher cutoff and finer grids changed none by over 4%. In narrower gaps the spin reaches further, and the errors are larger: for Se⁺ in Si, in PBEsol, 512 sites on a mesh changed the nearest Si's coupling by about 20%, and a weaker one by over a factor of two. Each PAW file was tested on a few small radicals or free ions, against all-electron X2C in PySCF in the same functional, with the coupling's operator by our own code. Each isotope below has VASP's error in a for the worst test with s-like spin, and for the worst with pure p or d spin, whose a comes from polarisation alone, where there was such a test. Those errors are percentages of the all-electron HSE06 value, and a positive one lies on the side away from zero. With p or d spin, much of r²SCAN's and PBEsol's difference from HSE06 in a is this error in the core's treatment, so b and the atoms' spins compare the functionals more fairly. The field gradients weren't tested in that way. Quadrupole couplings of B, Zn, Ga, Ge and In may be somewhat off. Searching 47 defects again, with three times the random moves, found a state that was over 0.1 eV lower at 5 of their 154 stable charges (3%), all in oxides.", "definitions": "Couplings are for H = S·A·I, with the state's whole spin S, and include the sign of the isotope's magnetic moment. The isotropic part a is the contact term. The axial part b is half of the dipolar principal value of largest size, so an axial tensor has a + 2b along its axis and a − b across it. At g = 2, 28.0 MHz splits a line by 1 mT. Vzz is the electric field gradient's principal value of largest size, and η is |Vxx − Vyy|/|Vzz|. In the methods other than HSE06, b and Vzz are from the principal values whose axes lie nearest to HSE06's. An atom's spin is the net spin, in electrons, of all the space that is nearer to it than to any other atom, so a vacancy's is shared among its neighbours. The parts by angular momentum are those within its PAW sphere, which misses much of a diffuse orbital and can take in some of a neighbour's. Places are in Å from the defect's middle. They and the axes are in the Cartesian frame of the primitive cell below. A small v is a vacancy.", "notes": ["In HSE06 21% of the net spin lies on the half of the cell's atoms that are furthest from the defect and from its main spins, so its couplings probably depend on the cell's size.", "In PBEsol on the mesh a level is partly filled, or a filled one lies above an empty one, so there the state isn't a gapped ground state at this spin."], "structure_in_HSE06": {"in_words": "One Zn lies on a 4-fold site of Si, with 4 Ge at 2.37 to 2.46 Å.", "atoms_as_element_x_y_z_spin": ["Zn 0.00 0.00 0.00 0.17", "Ge 1.37 -1.37 1.37 0.01", "Ge -1.46 -1.35 -1.45 0.17", "Ge 1.35 1.46 -1.45 0.17", "Ge -1.45 1.46 1.35 0.17"]}, "spin_on_all_atoms_by_element": {"HSE06": {"Ge": 1.14, "Si": 0.69, "Zn": 0.17}, "DD-PBE0": {"Ge": 1.09, "Si": 0.77, "Zn": 0.13}, "r²SCAN": {"Ge": 1.13, "Si": 0.74, "Zn": 0.13}, "PBEsol": {"Ge": 1.07, "Si": 0.82, "Zn": 0.11}, "PBEsol on the mesh": {"Ge": 1.07, "Si": 0.8, "Zn": 0.13}}, "isotopes": {"⁶⁷Zn": {"I": "5/2", "γ/2π_MHz/T": 2.669, "Q_barn": 0.122, "natural_abundance_percent": 4.1, "tests_on_radicals": {"with s-like spin": {"all_electron_a_in_HSE06_MHz": 577, "VASP's_error_percent": {"HSE06": -2, "r²SCAN": -1, "PBEsol": 0}}, "VASP's_error_in_b_in_HSE06_percent": 3}}, "⁷³Ge": {"I": "9/2", "γ/2π_MHz/T": -1.49, "Q_barn": -0.19, "natural_abundance_percent": 7.73, "tests_on_radicals": {"with s-like spin": {"all_electron_a_in_HSE06_MHz": -209, "VASP's_error_percent": {"HSE06": 1, "r²SCAN": -2, "PBEsol": 1}}, "with pure p spin": {"all_electron_a_in_HSE06_MHz": -60.2, "VASP's_error_percent": {"HSE06": -3, "r²SCAN": -14, "PBEsol": 0}}, "VASP's_error_in_b_in_HSE06_percent": 1}}, "²⁹Si": {"I": "1/2", "γ/2π_MHz/T": -8.465, "natural_abundance_percent": 4.6832, "tests_on_radicals": {"with s-like spin": {"all_electron_a_in_HSE06_MHz": -416, "VASP's_error_percent": {"HSE06": 1, "r²SCAN": -5, "PBEsol": 2}}, "with pure p spin": {"all_electron_a_in_HSE06_MHz": -145, "VASP's_error_percent": {"HSE06": 3, "r²SCAN": -15, "PBEsol": 8}}, "VASP's_error_in_b_in_HSE06_percent": -1}}}, "about_the_shells": "No symmetry was imposed on the runs. The approximate point group has those of the crystal's operations that keep the nearby atoms within 0.07 Å (0.2 Å in a flexible network, if its bonds match), and the main spins and their couplings within 15%, in HSE06 or on a mesh if one was run. Spins and tensors are averaged over it, since the supercell and its k-point often have less symmetry than the defect. Where they split like nuclei by more than that, the group found is too low. A shell is the nuclei of one element that lie about as far from the defect's middle and whose principal values match within about 5% of the largest, by symmetry or by chance. Its values are their mean, and its place, neighbours and axis are those of one of them. Only the defect's own atoms, those with the most spin and the most strongly coupled are given, and none that lies nearly as close to the defect's image in the next cell. The values are for one frozen structure, whose spin can be gathered on fewer atoms than ESR finds. A real centre that hops or tunnels between like distortions shows their average, and one on another of the host's sites may differ.", "approximate_point_group": "C3v", "shells": [{"nucleus": "⁶⁷Zn", "count": 1, "role": "the defect's own", "caution": "Some of these results are doubtful; see the notes after them.", "place_Å": "0.00 0.00 0.00", "from_the_nearest_atom_with_the_most_spin_Å": 2.46, "neighbours": "4 Ge at 2.37 to 2.46 Å", "spin_on_each_atom": {"HSE06": 0.166, "DD-PBE0": 0.132, "r²SCAN": 0.133, "PBEsol": 0.108, "PBEsol on the mesh": 0.127}, "spin_in_its_sphere_in_HSE06": {"s": -0.003, "p": 0.077, "d": 0.013}, "isotropic_a_MHz": {"HSE06": -11.7, "DD-PBE0": -6.44, "r²SCAN": -8.24, "PBEsol": -1.92, "PBEsol on the mesh": -2.36}, "axial_b_MHz": {"HSE06": -3.5, "DD-PBE0": -2.78, "r²SCAN": -2.87, "PBEsol": -2.25, "PBEsol on the mesh": -0.65}, "principal_values_in_HSE06_MHz": [-18.7, -8.21, -8.21], "axis_of_b_in_HSE06": "-0.58 0.58 -0.58", "quadrupole_coupling_eQVzz/h_MHz": {"HSE06": -17.4, "DD-PBE0": -14.4, "r²SCAN": -14.6, "PBEsol": -12.3, "PBEsol on the mesh": -6.64}, "η_in_HSE06": 0.0, "notes_on_the_results": {"caution": ["Between the one k-point and the mesh, PBEsol differs by over a third in this shell's largest hyperfine coupling and quadrupole coupling, so every method is rough there."]}}, {"nucleus": "⁷³Ge", "count": 3, "role": "the one with the most spin in HSE06", "place_Å": "1.35 1.46 -1.45", "neighbours": "3 Si at 2.37 to 2.40 Å and 1 Zn at 2.46 Å", "spin_on_each_atom": {"HSE06": 0.167, "DD-PBE0": 0.129, "r²SCAN": 0.132, "PBEsol": 0.104, "PBEsol on the mesh": 0.1}, "spin_in_its_sphere_in_HSE06": {"s": 0.009, "p": 0.098, "d": 0.003}, "isotropic_a_MHz": {"HSE06": -11.4, "DD-PBE0": -8.52, "r²SCAN": -9.85, "PBEsol": -7.72, "PBEsol on the mesh": -6.28}, "axial_b_MHz": {"HSE06": -4.84, "DD-PBE0": -3.57, "r²SCAN": -3.75, "PBEsol": -2.75, "PBEsol on the mesh": -2.5}, "principal_values_in_HSE06_MHz": [-21.0, -6.85, -6.22], "axis_of_b_in_HSE06": "0.65 0.54 -0.54"}, {"nucleus": "²⁹Si", "count": 6, "place_Å": "2.74 0.04 -2.79", "from_the_nearest_atom_with_the_most_spin_Å": 2.4, "neighbours": "4 Ge at 2.40 to 2.41 Å", "spin_on_each_atom": {"HSE06": 0.035, "DD-PBE0": 0.032, "r²SCAN": 0.031, "PBEsol": 0.03, "PBEsol on the mesh": 0.027}, "spin_in_its_sphere_in_HSE06": {"p": 0.013, "d": 0.002}, "isotropic_a_MHz": {"HSE06": -0.64, "DD-PBE0": -1.12, "r²SCAN": -3.41, "PBEsol": -2.0, "PBEsol on the mesh": -2.02}, "axial_b_MHz": {"HSE06": -2.17, "DD-PBE0": -1.82, "r²SCAN": -1.8, "PBEsol": -1.53, "PBEsol on the mesh": -1.15}, "principal_values_in_HSE06_MHz": [-4.98, 1.88, 1.17], "axis_of_b_in_HSE06": "0.68 -0.30 -0.67"}, {"nucleus": "⁷³Ge", "count": 1, "caution": "Some of these results are doubtful; see the notes after them.", "place_Å": "1.37 -1.37 1.37", "from_the_nearest_atom_with_the_most_spin_Å": 3.99, "neighbours": "1 Zn at 2.37 Å and 3 Si at 2.39 Å", "spin_on_each_atom": {"HSE06": 0.012, "DD-PBE0": 0.015, "r²SCAN": 0.013, "PBEsol": 0.017, "PBEsol on the mesh": 0.061}, "spin_in_its_sphere_in_HSE06": {"s": -0.002, "p": 0.007, "d": 0.004}, "isotropic_a_MHz": {"HSE06": 3.95, "DD-PBE0": 2.75, "r²SCAN": 1.69, "PBEsol": 1.85, "PBEsol on the mesh": -2.66}, "axial_b_MHz": {"HSE06": 0.34, "DD-PBE0": 0.32, "r²SCAN": 0.34, "PBEsol": 0.31, "PBEsol on the mesh": -1.4}, "principal_values_in_HSE06_MHz": [4.62, 3.61, 3.61], "axis_of_b_in_HSE06": "-0.58 0.58 -0.58", "notes_on_the_results": {"caution": ["Between the one k-point and the mesh, PBEsol differs by over a third in this shell's largest hyperfine coupling, so every method is rough there."]}}, {"nucleus": "²⁹Si", "count": 3, "place_Å": "-2.82 0.03 -2.82", "from_the_nearest_atom_with_the_most_spin_Å": 2.37, "neighbours": "4 Ge at 2.37 to 2.41 Å", "spin_on_each_atom": {"HSE06": 0.011, "DD-PBE0": 0.013, "r²SCAN": 0.011, "PBEsol": 0.013, "PBEsol on the mesh": 0.021}, "spin_in_its_sphere_in_HSE06": {"s": -0.001, "p": 0.003, "d": 0.002}, "isotropic_a_MHz": {"HSE06": 3.22, "DD-PBE0": 2.0, "r²SCAN": 1.31, "PBEsol": 1.05, "PBEsol on the mesh": -0.32}, "axial_b_MHz": {"HSE06": -0.69, "DD-PBE0": -0.61, "r²SCAN": -0.57, "PBEsol": -0.53, "PBEsol on the mesh": -0.86}, "principal_values_in_HSE06_MHz": [4.46, 3.37, 1.83], "axis_of_b_in_HSE06": "0.67 0.33 0.67"}, {"nucleus": "²⁹Si", "count": 3, "place_Å": "0.01 -2.76 2.76", "from_the_nearest_atom_with_the_most_spin_Å": 4.68, "neighbours": "4 Ge at 2.39 to 2.41 Å", "spin_on_each_atom": {"HSE06": 0.017, "DD-PBE0": 0.017, "r²SCAN": 0.017, "PBEsol": 0.016, "PBEsol on the mesh": 0.022}, "spin_in_its_sphere_in_HSE06": {"p": 0.008}, "isotropic_a_MHz": {"HSE06": -1.26, "DD-PBE0": -1.11, "r²SCAN": -2.73, "PBEsol": -1.45, "PBEsol on the mesh": -1.54}, "axial_b_MHz": {"HSE06": -1.15, "DD-PBE0": -1.04, "r²SCAN": -1.06, "PBEsol": -0.93, "PBEsol on the mesh": -0.94}, "principal_values_in_HSE06_MHz": [-3.56, -0.33, 0.11], "axis_of_b_in_HSE06": "0.65 0.54 -0.54"}, {"nucleus": "²⁹Si", "count": 6, "place_Å": "5.52 0.03 -5.58", "from_the_nearest_atom_with_the_most_spin_Å": 6.04, "neighbours": "4 Ge at 2.40 Å", "spin_on_each_atom": {"HSE06": 0.015, "DD-PBE0": 0.014, "r²SCAN": 0.014, "PBEsol": 0.014, "PBEsol on the mesh": 0.011}, "spin_in_its_sphere_in_HSE06": {"p": 0.006, "d": 0.001}, "isotropic_a_MHz": {"HSE06": -0.95, "DD-PBE0": -0.97, "r²SCAN": -2.17, "PBEsol": -1.42, "PBEsol on the mesh": -1.11}, "axial_b_MHz": {"HSE06": -1.12, "DD-PBE0": -1.04, "r²SCAN": -1.04, "PBEsol": -0.94, "PBEsol on the mesh": -0.64}, "principal_values_in_HSE06_MHz": [-3.19, 0.27, 0.07], "axis_of_b_in_HSE06": "0.70 -0.22 -0.68"}, {"nucleus": "⁷³Ge", "count": 6, "place_Å": "4.13 1.42 -4.19", "from_the_nearest_atom_with_the_most_spin_Å": 3.91, "neighbours": "4 Si at 2.40 to 2.41 Å", "spin_on_each_atom": {"HSE06": 0.029, "DD-PBE0": 0.026, "r²SCAN": 0.026, "PBEsol": 0.024, "PBEsol on the mesh": 0.02}, "spin_in_its_sphere_in_HSE06": {"s": 0.001, "p": 0.019, "d": 0.001}, "isotropic_a_MHz": {"HSE06": -1.04, "DD-PBE0": -0.85, "r²SCAN": -1.65, "PBEsol": -1.0, "PBEsol on the mesh": -0.86}, "axial_b_MHz": {"HSE06": -0.96, "DD-PBE0": -0.8, "r²SCAN": -0.82, "PBEsol": -0.68, "PBEsol on the mesh": -0.57}, "principal_values_in_HSE06_MHz": [-2.96, -0.15, -0.02], "axis_of_b_in_HSE06": "0.66 0.43 -0.61"}], "agreement_between_methods": {"about": "Each is against HSE06. The overlap is 1 − Σ|s − s′|/Σ(|s| + |s′|) over all atoms, and is 1 where their spins are the same. The counts and the mean are over the shells above that have a principal value of 5 MHz or more in HSE06, and the mean is of the changes' sizes, in the principal value whose axis lies nearest to that of HSE06's largest.", "DD-PBE0": {"overlap_of_the_atoms'_spins": 0.9, "shells_with_the_same_sign_of_a": "2 of 2", "same_strongest_shell": true, "mean_change_in_the_largest_principal_value_percent": 31}, "r²SCAN": {"overlap_of_the_atoms'_spins": 0.9, "shells_with_the_same_sign_of_a": "2 of 2", "same_strongest_shell": true, "mean_change_in_the_largest_principal_value_percent": 21}, "PBEsol": {"overlap_of_the_atoms'_spins": 0.83, "shells_with_the_same_sign_of_a": "2 of 2", "same_strongest_shell": true, "mean_change_in_the_largest_principal_value_percent": 51}}, "host_crystal": {"space_group": "F-43m", "primitive_cell_Å": ["2.7734 -2.7734 0.0000", "-2.7734 0.0000 -2.7734", "2.7734 2.7734 0.0000"], "supercell_matrix": [[3, 6, 3], [3, 0, 3], [3, 0, -3]], "nearest_image_Å": 16.6}, "run_times": ["a rough start in PBEsol or PBEsol+U, an HSE06 relaxation, and the couplings in HSE06 and then in the three other methods, and in PBEsol on a mesh, in VASP (216 atoms): 10,839 s on 32 vCPUs (AMD EPYC)."]}